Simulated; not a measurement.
{"formula": "C4H6N4O", "space_group": "P2_1/c", "property": "band gap", "method": {"name": "HSE06, without phonons or spin–orbit coupling, but for the values that name the coupling", "program": "dft", "known_error": "In our tests on crystals of molecules or rare-gas atoms, HSE06's gap was 2 to 4.6 eV narrower than our G₀W₀'s and 3.8 narrower than one measured band gap, though 0.3 above one edge of absorption."}, "notes": ["HSE06's band edges were sought on its k-mesh, at points where the ground state's bands lie at or near their edges, and where its own levels pointed to a narrower gap. So a place that symmetry doesn't fix is usually taken from those bands, and is only rough.", "Coordinates of k are in the reciprocal axes of the conventional cell."], "caution": "The crystal's structure or ground state is in some doubt; see the notes after the results.", "structure": {"cell": {"a": 7.547, "b": 9.661, "c": 7.231, "beta": 113.1}, "sites": [["C", "4e", 0.0277, 0.2375, 0.1955], ["C", "4e", 0.2321, 0.6471, 0.0325], ["C", "4e", 0.247, 0.6044, 0.5183], ["C", "4e", 0.3333, 0.7307, 0.6016], ["H", "4e", 0.0038, 0.5251, 0.291], ["H", "4e", 0.2032, 0.0458, 0.6122], ["H", "4e", 0.2543, 0.1715, 0.9175], ["H", "4e", 0.2698, 0.1476, 0.3996], ["H", "4e", 0.4327, 0.5206, 0.2338], ["H", "4e", 0.4737, 0.7314, 0.7233], ["O", "4e", 0.3175, 0.0143, 0.0665], ["N", "4e", 0.0528, 0.6426, 0.8834], ["N", "4e", 0.0618, 0.6146, 0.3683], ["N", "4e", 0.2053, 0.2382, 0.3395], ["N", "4e", 0.3059, 0.5214, 0.1093]], "relaxed_in": "r²SCAN+rVV10", "starting_structure": "a measured one from the Crystallography Open Database"}, "values": {"band_gap_eV": 4.61, "gap_type": "indirect", "valence_top_at": "near k = (0, 0.33, 0)", "conduction_bottom_at": "near k = (0.48, 0.22, 0)", "least_direct_gap_eV": 4.69, "least_direct_gap_at": "near k = (0, 0.33, 0)", "band_gap_with_spin_orbit_eV": 4.61}, "ground_state": {"method": "r²SCAN+rVV10", "program": "dft", "energy_above_hull_meV_per_atom": 61, "band_gap_eV": 3.81, "magnetic_order": "none"}, "notes_on_the_results": {"notes": ["Spin–orbit coupling doesn't change the gap in r²SCAN on this structure, and so is taken not to change HSE06's.", "The remaining notes are on the crystal's structure and ground state.", "Learned potentials relaxed some other structures of this formula and put them higher, and DFT didn't calculate them, so one may still be lower."]}, "run_times": {"this_property": ["HSE06 single point with band energies (60 atoms, 12 k-points, bands at 8 k-points): 21 s on 16 vCPUs (AMD EPYC).", "r²SCAN single point, 2 runs (60 atoms): 10 s (24 k-points) and 22 s (90 k-points) on 16 vCPUs (Intel Xeon).", "r²SCAN single point with band energies, 3 runs (60 atoms, 24 k-points): from 20 s (bands at 34 k-points) to 37 s (bands at 72 k-points) on 16 vCPUs (Intel Xeon), summing to 80 s.", "r²SCAN+SOC single point with band energies (60 atoms, 24 k-points, with a search for the band edges over many further k-points): 30 s on 16 vCPUs (Intel Xeon).", "Together these used 43 vCPU-minutes.", "Of these, the runs added for a study of the band edges with spin–orbit coupling (methods run: r²SCAN, r²SCAN+SOC) used 38 vCPU-minutes.", "A calculation may also rest on runs that weren't added for it."]}}